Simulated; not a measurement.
{"formula": "TiCrFe", "space_group": "Amm2", "property": "plasma frequency and Fermi velocity", "method": {"name": "r²SCAN", "program": "The DFT code and BoltzTraP2 26.3.1", "known_error": "In our tests on 28 metals, its plasma frequencies missed the measured ones by 13% in the median and were mostly too high, most of all in the magnets Fe and FeSn, at 1.7 and 2.6 times the measured."}, "notes": ["BoltzTraP2 interpolated the bands from 616 irreducible k-points. The sums over the Fermi surface are at 300 K, without spin–orbit coupling. The plasma frequency is Drude's, unscreened. All electrons are taken to have one mean free path λ, which isn't calculated. Correlations that make electrons heavier are left out.", "These are the figures of the magnetic order that is given, and can change much with that order.", "The remaining notes are on the crystal's structure and ground state.", "r²SCAN puts the magnetic metals Cr, Fe and Co too low in energy beside many of their compounds, so one that has been made can seem unstable, most of all where that element is among its competing phases.", "r²SCAN can give a metal moments that are too large, or that the real one lacks, and can choose the wrong order."], "caution": "The crystal's structure or ground state is in some doubt; see the notes after the results.", "values": {"plasma_frequency_eV": 2.5, "rms_fermi_velocity_1e5_m_per_s": 2.08, "resistivity_times_mean_free_path_1e-16_ohm_m2": 18.6, "lowest_plasma_frequency_eV": 2.14, "highest_plasma_frequency_eV": 2.77, "resistivity_times_mean_free_path_along_best_axis_1e-16_ohm_m2": 15.6, "resistivity_times_mean_free_path_along_worst_axis_1e-16_ohm_m2": 22.2, "spin_polarisation_of_current_percent": -11}, "structure": {"cell": {"a": 7.748, "b": 4.823, "c": 8.437}, "sites": [["Ti", "4c", 0.1885, 0, 0], ["Ti", "4c", 0.3096, 0, 0.3329], ["Cr", "4c", 0.2436, 0, 0.6675], ["Cr", "4d", 0, 0.2422, 0.2522], ["Fe", "2a", 0, 0, 0.4972], ["Fe", "2b", 0.5, 0, 0.8366], ["Fe", "4e", 0.5, 0.2461, 0.082]], "relaxed_in": "r²SCAN", "starting_structure": "a guess, made by putting other elements into another crystal's structure, and relaxing or resizing it with learned potentials"}, "ground_state": {"method": "r²SCAN", "program": "dft", "energy_above_hull_meV_per_atom": 154, "magnetic_order": "ferrimagnetic", "kind_of_order_is_decided_in_this_method": false}, "notes_on_the_results": {"notes": ["The plasma frequency is 2.77 eV along b, 2.54 along c and 2.14 along a, with a root mean square of 2.50.", "The resistivity times λ is 15.6 × 10⁻¹⁶ Ω m² along b, 19.0 along c and 22.2 along a, with a harmonic mean of 18.6.", "The mean plasma frequency is 1.66 eV for the majority spin and 1.86 eV for the minority spin, which add in squares. In these sums the two spins have 0.46 and 0.27 states per eV and atom, with root-mean-square velocities of 1.75 and 2.54 × 10⁵ m/s. With one relaxation time, the current's spin polarisation is 11%, in favour of the minority spin.", "The remaining notes are on the crystal's structure and ground state.", "The magnetic order is undecided, since the lowest states are too close to rank with confidence."]}, "run_times": {"this_property": ["r²SCAN single point with band energies, 6 runs (12 atoms, 600 k-points, spin-polarised): from 42 s (bands at 240 k-points) to 2.5 min (bands at 320 k-points) on 16 vCPUs, summing to 7.4 min.", "BoltzTraP2, band interpolation and Boltzmann transport, 3 runs (12 atoms, 17 bands): from 15 s (93 irreducible k-points) to 17 s (616 irreducible k-points) on 4 vCPUs (AMD EPYC), summing to 48 s.", "Together these used 2.0 vCPU-hours."]}}